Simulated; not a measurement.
{"formula": "BeS", "space_group": "F-43m", "property": "relaxed structure and ground state", "method": {"name": "r²SCAN+rVV10", "program": "dft", "in_general": "The crystal is relaxed with density functional theory in a plane-wave PAW code, using r²SCAN+rVV10, with spin. That is r²SCAN, a meta-GGA functional, with the nonlocal rVV10 term for dispersion forces. DFT starts from a learned potential's guess (PET-MAD or PET-OMat) where that lies near the starting structure, and from the starting structure too where the guess goes far. A few collinear magnetic orders are tried wherever a moment survives, and the relaxation keeps the starting symmetry unless such an order lowers it. All this is at 0 K, for perfectly ordered crystals, without zero-point energy, spin–orbit coupling or a Hubbard U."}, "structure": {"cell": {"a": 4.858}, "sites": [["Be", "4a", 0, 0, 0], ["S", "4c", 0.25, 0.25, 0.25]], "relaxed_in": "r²SCAN+rVV10", "starting_structure": "a measured one from the Crystallography Open Database", "before_relaxation": {"space_group": "F-43m", "cell": {"a": 4.85}, "sites": [["Be", "4a", 0, 0, 0], ["S", "4c", 0.25, 0.25, 0.25]]}}, "values": {"volume_Å3_per_atom": 14.33, "density_g_per_cm3": 2.38, "formation_energy_eV_per_atom": -1.237, "cohesive_energy_eV_per_atom": 4.72, "band_gap_eV": 3.52, "least_direct_gap_eV": 6.19, "magnetic_order": "none"}, "measured": ["Measured at an unlisted temperature: a = 4.850 Å (Wyckoff, Crystal Structures, volume 1, 1963; COD 9008836). That cell is probably in the old kX units, and so may be 0.2% too short. The relaxed volume is 0.5% larger."], "notes_on_the_results": {"notes": ["Relaxed BeS: space group F-43m, 2 atoms in the primitive cell, 14.33 Å³ per atom, 2.38 g/cm³", "Neighbours: Be has 4 S at 2.10 Å [BeS₄ tetrahedron]. S has 4 Be at 2.10 Å. The shortest Be–Be distance is 3.44 Å.", "Formation energy: −1.237 eV per atom, from hcp Be (space group P6_3/mmc) and orthorhombic S₈ (space group Fddd).", "Cohesive energy: 4.72 eV per atom, from free atoms. The elements' own are Be 3.89, S 3.08. The calculated values leave out spin–orbit coupling.", "Magnetism: no moments survive from a start with parallel spins.", "Band gap (r²SCAN+rVV10): 3.52 eV, indirect, from Γ to X. The least direct gap is 6.19 eV, at a point near k = (0.09, 0.03, 0). Here k is in the reciprocal axes of the conventional cell."]}, "run_times": {"this_calculation": ["r²SCAN+rVV10 single point, 2 runs (2 atoms): 1 s (11×11×11 k-mesh) and 3 s (7×7×7 k-mesh, spin-polarised) on 4 vCPUs.", "r²SCAN+rVV10 relaxation (2 atoms, 7×7×7 k-mesh, 4 steps): 3 s on 4 vCPUs (Intel Xeon 6975P-C).", "r²SCAN+rVV10 single point with band energies, 5 runs (2 atoms, 7×7×7 k-mesh): from 1 s (bands at 73 k-points) to 2 s (bands at 14 k-points) on 4 vCPUs, summing to 7 s.", "Together these used 56 vCPU-seconds."]}}